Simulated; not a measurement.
{"formula": "BaCeMnN4", "space_group": "P2_1/m", "property": "magnetocrystalline anisotropy and orbital moments", "method": {"name": "r²SCAN with spin–orbit coupling, by second variation with a local stand-in for r²SCAN's exchange–correlation kernel in the spins' response", "program": "dft", "known_error": "Our tests hardly cover such a crystal, and so don't give its error."}, "notes": ["None of the figures below is given as a value, since its Ce has a 4f moment, which semilocal functionals spread into a band, so that in our tests on CeRh₃B₂ and CePd₂Al₃, of three such metals, PBE's easy direction was wrong.", "The finest k-mesh has 1,440 points, with 130 empty bands and a smearing of 0.1 eV.", "An element's sites are numbered as they come in the structure.", "The remaining notes are on the crystal's structure and ground state.", "r²SCAN leaves the 4f electron of trivalent Ce at the Fermi level, which can make an insulator a metal. A partly filled 4f shell has several states in r²SCAN, and a calculation can end in one that is up to 0.1 eV per atom above the lowest.", "r²SCAN can give a metal moments that are too large, or that the real one lacks, and can choose the wrong order."], "caution": "The crystal's structure or ground state is in some doubt; see the notes after the results.", "values": {"anisotropy_constant_MJ_per_m3": null}, "structure": {"cell": {"a": 5.8, "b": 5.537, "c": 7.398, "beta": 106.96}, "sites": [["Ba", "2e", 0.2197, 0.25, 0.4274], ["Ce", "2e", 0.2671, 0.25, 0.9475], ["Mn", "2e", 0.7265, 0.25, 0.8259], ["N", "2e", 0.908, 0.25, 0.0484], ["N", "2e", 0.9127, 0.25, 0.685], ["N", "4f", 0.4625, 0.5085, 0.2057]], "relaxed_in": "r²SCAN", "starting_structure": "a calculated one from the Alexandria database"}, "ground_state": {"method": "r²SCAN", "program": "dft", "energy_above_hull_meV_per_atom": 93, "magnetic_order": "ferromagnetic", "kind_of_order_is_decided_in_this_method": false}, "notes_on_the_results": {"notes": ["Spin–orbit coupling is added to the collinear state by second variation. In r²SCAN the spin moments within atomic spheres are Ce 0.39, Mn 0.56, N1 −0.05, N2 −0.05 μB. The net spin moment gives μ₀M = 0.10 T. The magnetic atoms are taken to be those of Ce and Mn.", "The easiest direction comes out as b. Spins along [−0.70 0 1] cost 0.0071 meV per magnetic atom more, and along [1 0 0.57], the hardest, 0.0571. The barrier between the first two is K = 0.0201 MJ/m³, to within about 0.0065 from the k-points and their smearing.", "Orbital moments within atomic spheres, in second variation, with the spins along b and then along [−0.70 0 1], and positive where parallel to the atom's spin: Ce −0.159 and −0.125; Mn −0.001 and −0.004 μB.", "The remaining notes are on the crystal's structure and ground state.", "The magnetic order is undecided, since the lowest states are too close to rank with confidence.", "Without a U, r²SCAN may turn an insulating nitride with moments into a metal: in our tests HSE06 opened a gap of over 0.3 eV in 12 of 40 such metals."]}, "run_times": {"this_property": ["r²SCAN single point with force-theorem magnetic anisotropy, 2 runs (14 atoms, 180 k-points, spin-polarised): 86 s and 4.8 min (1,440-point k-mesh for the non-self-consistent bands) on 16 vCPUs (Intel Xeon).", "pymatgen, Ewald sums of magnetic dipoles: 2 s on 4 vCPUs (AMD EPYC).", "Together these used 1.7 vCPU-hours."]}}